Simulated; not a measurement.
{"formula": "BiVO4", "space_group": "I4_1/amd", "property": "point defect", "of": {"defect": "interstitial O"}, "method": {"name": "r²SCAN supercell at one k-point, searched from several starting structures in PBEsol, corrected for its size, and set against HSE06's band edges", "program": "VASP 6.6.1, with our DFT code for the band edges and the permittivity, and pydefect 0.10.1 for the correction", "known_error": "This sort of defect wasn't checked systematically, but donors' levels deeper than 0.1 eV were 0.4 eV from measured ones on average, and anion vacancies' 0.6 eV; formation energies were 0.5 eV off for Schottky and Frenkel pairs, nearly all in halides, and a like calculation of neutral oxygen vacancies was 0.8 eV off."}, "notes": ["Charges from +2 to −2 were calculated, in a supercell of 48 atoms whose images lie 9.7 Å apart. There, at one mean-value k-point, away from Γ, VASP relaxed 16 defect structures with PBEsol, and then, with r²SCAN, the best at each charge that the defect held. A relaxation stops, often at its first step in the second functional, once it is predicted to gain under 4 meV more in the first or 8 meV in the second, and that gain is counted. One that runs out of steps may have up to 50 meV left. The size correction (after Kumagai and Oba) uses a static permittivity of 49 to 52 by axis.", "Each charge's spin was chosen at a k-point that splits degenerate levels, and in PBEsol unless another came close there, so a higher one may be the true one. Only its likeliest places were calculated, so a lower one may have been missed. Only the nearest neighbours are listed, so longer bonds may be left out. In such a compound of Bi and V, HSE06's gap may be too wide as well as too narrow, and the levels' depths err with it. The edges' error also passes into the formation energies of charged states, and of those with a shallow or localised carrier.", "The remaining notes are on the crystal's structure and ground state.", "With spin–orbit coupling a gap in r²SCAN is usually too narrow, so it needn't be nearer the real one than the gap without."], "caution": "Some of these results are doubtful; see the notes after them.", "values": {"host_band_gap_eV": 3.74, "stable_charges": null, "transition_levels": [{"charges": "+1/0", "above_valence_band_eV": 0.74, "below_conduction_band_eV": 3.0}, {"charges": "0/-2", "above_valence_band_eV": 1.89, "below_conduction_band_eV": 1.85}], "formation_energy_with_fermi_level_at_valence_band_top_eV": {"+1": 1.63, "0": 2.37, "-1": 4.64, "-2": 6.15}, "formation_energy_with_fermi_level_in_mid_gap_eV": 2.37, "growth_for_these_energies": {"favours_the_defect": "most", "chemical_potentials_from_elements_at_0_K_eV": {"O": -1.1}, "in_equilibrium_with": ["O₂ gas at 1000 K and 1 bar"]}, "opposite_growth": {"chemical_potentials_from_elements_at_0_K_eV": {"O": -2.37}, "in_equilibrium_with": ["elemental Bi", "solid V₅O₉"], "adds_to_formation_energy_eV": 1.27}, "unpaired_electrons": {"+1": 1, "0": 0, "-2": 0}, "capture_of_a_carrier": {"charge_before": -1, "captures": "electron", "zero_phonon_line_eV": 2.23, "relaxation_energy_eV": 1.83, "mean_phonon_energy_meV": 52, "huang_rhys_factor": 34.9, "classical_barrier_to_nonradiative_capture_eV": 0.02, "emission_peak_if_radiative_eV": null, "emission_width_at_300_K_eV": null}}, "structure": {"origin_choice": 2, "cell": {"a": 7.303, "c": 6.441}, "sites": [["Bi", "4a", 0, 0.75, 0.125], ["V", "4b", 0, 0.25, 0.375], ["O", "16h", 0, 0.0689, 0.2059]], "relaxed_in": "r²SCAN", "starting_structure": "a measured one from the Crystallography Open Database"}, "ground_state": {"method": "r²SCAN", "program": "our DFT code", "energy_above_hull_meV_per_atom": 0, "magnetic_order": "none"}, "notes_on_the_results": {"notes": ["Aligned by the mean electrostatic potential, HSE06's valence-band top lies 0.46 eV below r²SCAN's, and its conduction-band bottom 0.42 eV above r²SCAN's, whose gap is 2.87 eV with the supercell's settings. These values leave out spin–orbit coupling, which narrows the ground state's gap by 0.20 eV. Unless it is said below, a deep level stays put while those edges move, so its depth changes by that edge's shift.", "The level (0/−2) takes more than one electron at once (negative U), and there the charge −1 lies 0.38 eV higher.", "At a charge of −2, it has 2 V at 1.90 to 2.12 Å and 1 Bi at 2.30 Å, and 2 O atoms have moved 0.7 to 0.8 Å away from it. At a charge of 0, it has 1 O at 1.51 Å, and one O atom has moved 0.9 Å away from it. At a charge of +1, with one unpaired electron and 72% of the atoms' spin on two O, it has 1 O at 1.39 Å.", "At a charge of +2 it or the atoms near it can rearrange, but the best such structure that was found seems to miss being stable by 0.53 eV (which isn't settled) where it comes nearest: it has 1 O at 1.43 Å.", "From its element at 0 K, whatever else that would form, it costs 1.10 eV less.", "At a charge of −1 the defect can capture an electron from the conduction-band bottom, which frees 2.23 eV. The atoms then move, by 5.1 amu^½ Å in mass-weighted distance, and give 1.83 eV to phonons, so the emission peaks at 0.41 eV. Of that relaxation, 0.54 eV is the correction for the cell's size, mostly for the ions' polarisation beyond it. The motion and its forces are only those within the cell. By the forces that set off that motion, the phonons' mean energy is 52 meV, and so the Huang–Rhys factor is 35. That makes the band 0.73 eV wide at half its height in the cold, and 0.83 eV at 300 K. The two states' parabolas cross 0.02 eV up, which is the classical barrier to capture without light. Any error in HSE06's gap passes into these energies. This capture is at the level (−1/−2), 1.51 eV above the valence-band top and 2.23 eV below the conduction-band bottom. That isn't among the levels above, since the state at a charge of −1 seems to miss being stable by 0.38 eV (which isn't settled) where it comes nearest. In that state, with one unpaired electron and 85% of the atoms' spin on two O, it has 1 V at 1.84 Å and 1 O at 2.06 Å, and one O atom has moved 0.8 Å away from it. Stiff modes rule the phonons' mean energy, so the Huang–Rhys factor is a lower bound. By these energies so much of what the capture frees goes to phonons that it would hardly give light, so its peak and width are only for information. The electron is taken from its band's edge, though by this method it first traps itself in this crystal, by 0.47 eV, which would lower the zero-phonon line by as much. In our tests in GaN, this method's emission peaks were 0.15 to 0.9 eV too low.", "This method gives each carrier all of its band edge's move from r²SCAN to HSE06, or none of it, though a carrier may really take a part. Carriers that several atoms near the defect share are given none, which may leave the calculated state too low at a charge of +1. Carriers in a wide orbital are given all of it, which raises the calculated state by 0.9 eV at a charge of +2, and may be too much. So the energy at a charge of +2 turns on that, and isn't settled. That leaves the list of stable charges unsettled.", "These numbers aren't settled, and are only for information. The charges that came out stable are +1, 0 and −2. With the Fermi level at the valence-band top, the formation energy came out at 2.16 eV at a charge of +2.", "O₂ is taken as no richer than at 1000 K and 1 bar, and all else is at 0 K. With the Fermi level less than 0.67 eV below the conduction-band bottom its energy is below zero, so it would form until it had pushed the Fermi level back.", "Another form of this crystal is 1 meV per atom lower, so this one may be unstable to a distortion that this supercell can't hold.", "The remaining notes are on the crystal's structure and ground state.", "Without spin–orbit coupling, a wide gap in r²SCAN of an oxide of Bi is typically within about 10% of the measured edge of absorption."]}, "run_times": {"this_property": ["Our DFT code, r²SCAN single point (12 atoms, 4×4×4 k-mesh): 8 s on 4 vCPUs (AMD EPYC).", "Our DFT code, HSE06 single point with band energies (12 atoms, 4×4×4 k-mesh, bands at 3 k-points): 38 s on 16 vCPUs (AMD EPYC).", "Our DFT code, r²SCAN single point with band energies (12 atoms, 5×5×5 k-mesh, bands at 4 k-points): 7 s on 4 vCPUs (AMD EPYC).", "Our DFT code, r²SCAN DFPT Γ-point phonons, permittivity and Born charges with their ground state (12 atoms, 5×5×5 k-mesh, further k-points of its own for the field's response): 34 s on 16 vCPUs (AMD EPYC).", "pydefect, finite-size charge corrections, 17 runs: 1 to 3 s each on 4 vCPUs, summing to 34 s.", "Its runs, timed or not, include those on the perfect crystal, and any on an element, but not those behind its hull of competing phases."]}}